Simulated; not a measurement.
{"formula": "HfNiSn", "space_group": "F-43m", "property": "relaxed structure and ground state", "method": {"name": "PBE+D3", "program": "dft", "in_general": "The crystal is relaxed with density functional theory in a plane-wave PAW code, using PBE+D3, with spin. That is PBE, a GGA functional, with the D3(BJ) correction for dispersion forces. DFT starts from a learned potential's guess (PET-MAD or PET-OMat) where that lies near the starting structure, and from the starting structure too where the guess goes far. A few collinear magnetic orders are tried wherever a moment survives, and the relaxation keeps the starting symmetry unless such an order lowers it. All this is at 0 K, for perfectly ordered crystals, without zero-point energy, spin–orbit coupling or a Hubbard U."}, "values": {"volume_Å3_per_atom": 18.57, "density_g_per_cm3": 10.61, "formation_energy_eV_per_atom": -0.646, "band_gap_eV": 0.41, "least_direct_gap_eV": 1.12, "magnetic_order": "none"}, "structure": {"cell": {"a": 6.062}, "sites": [["Hf", "4a", 0, 0, 0], ["Ni", "4c", 0.25, 0.25, 0.25], ["Sn", "4b", 0.5, 0.5, 0.5]], "relaxed_in": "PBE+D3", "starting_structure": "a calculated one from the Materials Project", "before_relaxation": {"space_group": "F-43m", "cell": {"a": 6.069}, "sites": [["Hf", "4a", 0, 0, 0], ["Ni", "4c", 0.25, 0.25, 0.25], ["Sn", "4b", 0.5, 0.5, 0.5]]}}, "notes_on_the_results": {"notes": ["Relaxed HfNiSn: space group F-43m, 3 atoms in the primitive cell, 18.57 Å³ per atom, 10.61 g/cm³", "Neighbours: Hf has 4 Ni at 2.63 Å and 6 Sn at 3.03 Å. Ni has 4 Sn at 2.63 Å and 4 Hf at 2.63 Å. Sn has 4 Ni at 2.63 Å and 6 Hf at 3.03 Å.", "Formation energy: −0.646 eV per atom, from hcp Hf (space group P6_3/mmc), ferromagnetic fcc Ni (space group Fm-3m) and white Sn (space group I4_1/amd; PBE+D3 puts this form 49 meV per atom lower than grey Sn).", "Magnetism: no moments survive from a start with parallel spins.", "Band gap (PBE+D3): 0.41 eV, indirect, from Γ to X. The least direct gap is 1.12 eV, at X."]}, "run_times": {"this_calculation": ["PBE+D3 single point, 3 runs (3 atoms): from 2 s (864 k-points) to 4 s (6×6×6 k-mesh, spin-polarised) on 4 vCPUs, summing to 8 s.", "PBE+D3 relaxation (3 atoms, 7×7×7 k-mesh, 4 steps): 8 s on 4 vCPUs (AMD EPYC).", "PBE+D3 single point with band energies, 2 runs (3 atoms, 7×7×7 k-mesh): 1 s (bands at 6 k-points) and 2 s (bands at 84 k-points) on 4 vCPUs (AMD EPYC).", "s-dftd3, D3 dispersion energies at several volumes (3 atoms): 1 s on 4 vCPUs (AMD EPYC).", "Together these used 80 vCPU-seconds."]}}